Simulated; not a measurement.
{"formula": "Sc3Zr3RuBi2", "space_group": "P-62m", "property": "orbital make-up of the electronic states", "method": {"name": "r²SCAN, with Löwdin's projections of the states", "program": "our DFT code", "known_error": "In our tests on 61 crystals, our DFT code and VASP agreed within 0.05 eV on a centre and 1 point on a share nine times in ten, but another choice of orbitals often changes a share by 10 to 60% of itself, and typically moves a centre by 0.1 eV, or by 0.3 for an early metal's d and 0.7 for a metal's p."}, "notes": ["Our DFT code projects the states on free atoms' orbitals, made orthogonal by Löwdin's method, and our own script averages over energy, so counts and shares are approximate.", "A shell's centre is the mean energy of the middle 80% of its filled states, over all its element's atoms, and its marks are the means around their 10% and 90% points. Its count includes its share of the bonds, so a formally empty shell has one too.", "Energies are from the Fermi level, and states are counted down to −12 eV, or −17 for Sc 3d, Zr 4d, Bi 6s and Bi 6p. A shell may have gaps between its marks, so its centre is a mean and needn't be a level. Weight in a distant band can pull a mark far out, and the centre too.", "Densities of states are of both spins, and are converged to about 5%, except beside narrow peaks and in dips. Those at the Fermi level are averaged over about 0.1 eV, so beside a steep edge they take in its tail.", "The rest of the states lies in shells that aren't named, such as most elements' outer s, or in no orbital, as between the atoms. Most metals' empty p shells aren't projected on, so their neighbours' counts and shares take in part of that weight.", "The d shell of Sc is wide enough to take in part of the neighbours' states, so its weight in the filled states and at the Fermi level can be too high.", "These states are calculated without spin–orbit coupling, which would split Bi 6p."], "caution": "The crystal's structure or ground state is in some doubt; see the notes after the results.", "values": {"filled_shells": {"Sc 3d": {"electrons_per_atom": 1.8, "centre_eV": -1.42, "lower_mark_eV": -4.3, "upper_mark_eV": -0.2}, "Zr 4d": {"electrons_per_atom": 3.1, "centre_eV": -1.73, "lower_mark_eV": -3.7, "upper_mark_eV": -0.2}, "Ru 4d": {"electrons_per_atom": 7.3, "centre_eV": -2.69, "lower_mark_eV": -3.5, "upper_mark_eV": -1.6}, "Bi 6s": {"electrons_per_atom": 1.6, "centre_eV": -11.53, "lower_mark_eV": -12.0, "upper_mark_eV": -9.5}, "Bi 6p": {"electrons_per_atom": 3.9, "centre_eV": -3.21, "lower_mark_eV": -4.7, "upper_mark_eV": -1.2}}, "states_at_the_fermi_level_per_eV_per_atom": 1.11, "mean_states_per_eV_per_atom_in_ranges_from_the_fermi_level": {"−1.5 to 0 eV": 0.85, "−0.3 to 0 eV": 1.11, "0 to 0.3 eV": 1.06, "0 to 1.5 eV": 0.89}, "shares_at_the_fermi_level_percent": {"Zr 4d": 42, "Sc 3d": 35, "Ru 4d": 8, "Bi 6p": 3, "the rest": 12}, "states_at_the_fermi_level_per_eV_per_atom_of_its_element": {"Sc 3d": 1.18, "Zr 4d": 1.4, "Ru 4d": 0.76, "Bi 6s": 0.008, "Bi 6p": 0.16}}, "structure": {"cell": {"a": 7.946, "c": 3.808}, "sites": [["Sc", "3f", 0.3917, 0, 0], ["Zr", "3g", 0.7617, 0, 0.5], ["Ru", "1a", 0, 0, 0], ["Bi", "2d", "1/3", "2/3", 0.5]], "relaxed_in": "r²SCAN", "starting_structure": "a calculated one from the Open Quantum Materials Database"}, "ground_state": {"method": "r²SCAN", "program": "our DFT code", "energy_above_hull_meV_per_atom": 79, "magnetic_order": "ferromagnetic", "kind_of_order_is_decided_in_this_method": false}, "notes_on_the_results": {"notes": ["Within 1.5 eV of the Fermi level the density of states, per eV and atom and averaged over about 0.1 eV, is highest (1.15) at −0.10 eV. Within 1.5 eV of the Fermi level it is lowest (0.33) at the lower end of that range.", "The remaining notes are on the crystal's structure and ground state.", "The magnetic order is undecided, since the lowest states are too close to rank with confidence. DFT often gives a metal weak moments that the real one lacks, so this one's may not be real."]}, "run_times": {"this_property": ["Our DFT code, r²SCAN single point with density of states (9 atoms, 225 k-points, 1,700-point k-mesh for the density of states, spin-polarised): 74 s on 16 vCPUs (Intel Xeon)."]}}